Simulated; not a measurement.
{"formula": "HgAl2Te3S", "space_group": "P1", "property": "refractive index and optical absorption", "method": {"name": "r²SCAN+rVV10 by independent particles, moved to HSE06's gap, without excitons, local fields, phonons or spin–orbit coupling", "program": "dft", "known_error": "In our tests on 54 crystals with direct gaps over 1.2 eV, it missed the refractive index measured below the gap by 3% on average, while Abbe numbers were about a quarter too high, and absorption near the edge was often only half the measured."}, "notes": ["If p, d or f levels of Hg and Te form a band edge, spin–orbit coupling mixes them, which can shrink the spread between polarisations.", "The onsets share the error of HSE06's gap. In our tests on 150 semiconductors to which it gave 1 to 4 eV, HSE06 missed the measured gap by 0.3 eV on average, and was up to about 1 eV too narrow in ionic ones.", "The remaining notes are on the crystal's structure and ground state.", "The gap in r²SCAN+rVV10 is typically 20 to 30% too narrow, by our tests.", "With spin–orbit coupling a gap in r²SCAN+rVV10 is usually too narrow, so it needn't be nearer the real one than the gap without."], "caution": "Some of these results are doubtful; see the notes after them.", "structure": {"cell": {"a": 6.039, "b": 6.073, "c": 7.051, "alpha": 115.14, "beta": 113.33, "gamma": 91.8}, "sites": [["Hg", "1a", 0, 0, 0], ["Al", "1a", 0.2733, 0.729, 0.4911], ["Al", "1a", 0.4974, 0.4956, 0.029], ["Te", "1a", 0.1283, 0.5827, 0.733], ["Te", "1a", 0.6193, 0.1491, 0.7327], ["Te", "1a", 0.8824, 0.8821, 0.2996], ["S", "1a", 0.3891, 0.4085, 0.2664]], "relaxed_in": "r²SCAN+rVV10", "starting_structure": "a calculated one from the Open Quantum Materials Database"}, "values": {"refractive_index_at_long_wavelengths": 2.74, "electronic_permittivity": 7.51, "refractive_index_at_589_nm": 3.19, "refractive_index_at_589_nm_by_polarisation": {"at 46° from a": 3.01, "at 28° from c": 3.07, "at 45° from a": 3.46}, "birefringence_at_long_wavelengths": 0.168, "birefringence_at_589_nm": 0.459, "abbe_number": null, "onset_of_direct_absorption_at_1_per_μm_eV": 2.11, "onset_above_band_gap_eV": 0.1, "onset_of_direct_absorption_at_10_per_μm_eV": 2.73, "direct_absorption_at_589_nm_per_μm": 0.86, "efficiency_of_an_ideal_solar_cell_0.5_μm_thick_by_direct_absorption_percent": 19.1}, "ground_state": {"method": "r²SCAN+rVV10", "program": "dft", "energy_above_hull_meV_per_atom": 52, "magnetic_order": "none"}, "notes_on_the_results": {"notes": ["Every transition is moved up by 0.43 eV, which makes the least direct gap 2.06 eV, as in HSE06. The band gap in HSE06 is 2.02 eV, and without phonons nothing is absorbed between the two.", "The transition across r²SCAN+rVV10's least direct gap, at Γ, is allowed: its Kane energy 2|p|²/m is 1.41 eV, as a mean over polarisations. Another strong transition lies only 0.04 eV higher, and isn't counted.", "Some polarisation reaches 1 per μm at 2.09 eV, and at 2.43 eV all of them do, a spread of 0.34 eV. The first polarisation lies at 43° from b and the last at 28° from c, 81° apart.", "Up to 9 eV, the mean ε₂, smoothed by 0.1 eV, has peaks of 9.5 at 4.1 eV and 11 at 5.2 eV.", "Light of 589 nm lies above the direct gap, so the index there is the real part of a complex one, which we haven't tested and which can change fast with the wavelength. The mean index rises by 0.3700 from 656 to 486 nm, for an Abbe number of 5.9, which doesn't count, since the crystal absorbs at or near those wavelengths.", "Sunlight (AM1.5G) offers 14.2 mA/cm² above the band gap of 2.02 eV, of which a film 500 nm thick on a mirror, with no reflection at its front, absorbs 12.1. With only the radiative loss of a perfect absorber with that gap, a film's efficiency would be 19.1%.", "Spin–orbit coupling, which is left out, narrows the least direct gap by 0.22 eV, and may move the onsets by as much. The absorption at 589 nm could then be much stronger."]}, "run_times": {"this_property": ["HSE06 single point with band energies (7 atoms, 4×4×4 k-mesh, bands at 4 k-points): 58 s on 16 vCPUs (Intel Xeon).", "r²SCAN+rVV10 single point with independent-particle optics (7 atoms, 100 k-points, 78 bands, k·p interpolation between the k-points): 88 s on 4 vCPUs (Intel Xeon).", "r²SCAN+rVV10 single point with independent-particle optics (7 atoms, 100 k-points, 1 k-point for the optics, 14 empty bands): 76 s on 4 vCPUs (Intel Xeon).", "Together these used 26 vCPU-minutes."]}}